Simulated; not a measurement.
{"formula": "Sr5SiSb2", "space_group": "Pnma", "property": "band gap under pressure", "method": {"name": "r²SCAN+rVV10, from cells of slightly less and more volume with the shape and atoms relaxed, at 0 K", "program": "dft", "known_error": "In our tests of r²SCAN on nine mostly stiff crystals without moments, the gap's dE/d ln V was on average 1.0 eV from the measured one and its dE/dP 7 meV per GPa, though a soft crystal's error per GPa can be many times that."}, "notes": ["The slopes leave out spin–orbit coupling, which can change them.", "The remaining notes are on the crystal's structure and ground state.", "Without spin–orbit coupling, a narrow gap in r²SCAN+rVV10 of a compound of Sb, Te, Hg or Tl can be too wide as well as too narrow."], "structure": {"cell": {"a": 13.569, "b": 9.879, "c": 8.465}, "sites": [["Sr", "4c", 0.0002, 0.25, 0.0518], ["Sr", "4c", 0.194, 0.25, 0.6567], ["Sr", "4c", 0.2849, 0.25, 0.1792], ["Sr", "8d", 0.0835, 0.525, 0.3306], ["Si", "4c", 0.0066, 0.25, 0.4463], ["Sb", "8d", 0.1695, 0.0047, 0.9523]], "relaxed_in": "r²SCAN+rVV10", "starting_structure": "a guess, made by putting other elements into another crystal's structure, and relaxing or resizing it with learned potentials"}, "values": {"gap_slope_with_pressure_meV_per_GPa": -63.5, "gap_slope_with_log_volume_eV": 1.84, "least_direct_gap_slope_with_log_volume_eV": 1.84, "hydrostatic_bulk_modulus_GPa": 28.9}, "ground_state": {"method": "r²SCAN+rVV10", "program": "dft", "energy_above_hull_meV_per_atom": 3, "band_gap_eV": 0.75, "band_gap_with_spin_orbit_eV": 0.72, "magnetic_order": "none"}, "notes_on_the_results": {"notes": ["With 2% less and more volume (steps of 0.02 in ln V), and the shape and atoms relaxed, the pressure changes by +0.60 and −0.56 GPa, which is a bulk modulus of 28.9 GPa. Each 1% of volume changes a by 0.52%, b by 0.11% and c by 0.37%.", "The r²SCAN+rVV10 gap changes by −35 meV when squeezed and by +38 meV when stretched, so dE/d ln V is 1.84 eV and dE/dP is −63.5 meV per GPa.", "The gap stays direct, so the least direct gap has nearly the same slope."]}, "run_times": {"this_property": ["r²SCAN+rVV10 relaxation in a fixed cell, 6 runs (32 atoms, 36 k-points): from 23 s (3 steps) to 1.9 min (4 steps) on 16 vCPUs, summing to 5.4 min.", "r²SCAN+rVV10 single point with band energies, 3 runs (32 atoms, 24 k-points, bands at 20 k-points): 20 to 66 s each on 16 vCPUs, summing to 2.3 min.", "Together these used 2.0 vCPU-hours."]}}